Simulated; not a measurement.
{"formula": "BeO", "space_group": "P6_3mc", "property": "the phonon spectrum, its stability, and the vibrational entropy and zero-point energy", "method": {"name": "harmonic phonons, starting from the crystal as relaxed in r²SCAN", "program": "dft", "settings": {"functional": "PBEsol"}, "run_in": "PBEsol", "as_run": ["The crystal was first relaxed again in that method, from 6.85 to 6.87 Å³ per atom.", "The LO–TO splitting is from Born charges and ε∞ found by perturbation theory with PBEsol."], "by_quantity": ["standard entropy: PBEsol, harmonic, at 298 K, on the crystal relaxed again in that", "heat capacity: PBEsol, harmonic, at constant volume, at 298 K, on the crystal relaxed again in that", "highest phonon at Γ without LO–TO splitting: PBEsol, harmonic, on the crystal relaxed again in that"], "in_general": "Force constants come from frozen waves, after relaxing the crystal again if the functional is another, and the LO–TO splitting from Born charges. Anharmonicity is left out, so a structure that heat keeps stable can have imaginary modes. Soft modes depend strongly on the cell, and therefore on the functional. Nine in ten simple crystals' entropies lie within 6% of measured ones (76 tests; CRC Handbook; Robie and Hemingway, 1995). The DFT code gives the forces and Born charges. Our own scripts find the force constants and frequencies at the calculated wavevectors. phonopy interpolates between them, and the scripts sum over its modes."}, "notes": ["Harmonic phonons with PBEsol, by frozen waves at 28 distinct wavevectors, interpolated by phonopy from a superlattice that is at least 16 Å across. The crystal was first relaxed again in that method, from 6.85 to 6.87 Å³ per atom. The LO–TO splitting is from Born charges and ε∞ found by perturbation theory with PBEsol.", "Dispersion: every mode's frequency in cm⁻¹ along three lines from Γ, in the reciprocal axes of the conventional cell, up to the wave that doubles the primitive cell. A point with * is interpolated. At ζ = 0 the modes have the field of a long wave along that line."], "values": {"has_no_imaginary_phonon_by_PBEsol": true, "lowest_optical_phonon_at_Γ_(negative_if_imaginary)_by_PBEsol_in_cm⁻¹": 324, "highest_phonon_at_Γ_without_the_LO_shift_by_PBEsol_in_cm⁻¹": 871, "lowest_phonon_among_the_waves_that_double_the_cell_(negative_if_imaginary)_by_PBEsol_in_cm⁻¹": 230, "most_imaginary_phonon_(negative_or_0_if_there_is_none)_by_PBEsol_in_cm⁻¹": 0, "top_of_the_phonon_spectrum_by_PBEsol_in_cm⁻¹": 1083, "mean_phonon_frequency_by_PBEsol_in_cm⁻¹": 617, "ratio_of_the_lowest_phonon_gap's_upper_edge_to_its_lower_(1_if_there_is_no_gap)_by_PBEsol": 1.05, "zero-point_energy_by_PBEsol_in_meV_per_atom": 114.8, "vibrational_entropy_at_298_K_by_PBEsol_in_J/(K·mol_of_atoms)": 7.1, "harmonic_heat_capacity_at_298_K_by_PBEsol_in_J/(K·mol_of_atoms)": 12.8}, "structure": {"cell": {"a": 2.69, "c": 4.37}, "sites": [["Be", "2b", "1/3", "2/3", 0], ["O", "2b", "1/3", "2/3", 0.3777]], "relaxed_in": "r²SCAN", "starting_structure": "a measured one from the Crystallography Open Database"}, "notes_on_the_results": {"notes": ["Structure in PBEsol: {\"group\": \"P6_3mc\", \"cell\": {\"a\": 2.693, \"c\": 4.373}, \"sites\": [[\"Be\", \"2b\", \"1/3\", \"2/3\", 0], [\"O\", \"2b\", \"1/3\", \"2/3\", 0.3777]]} Neighbours: Be has 4 O (3 at 1.64 and 1 at 1.65 Å) [BeO₄ tetrahedron]. O has 4 Be (3 at 1.64 and 1 at 1.65 Å). The shortest Be–Be distance is 2.68 Å.", "Stability: no mode is imaginary at the wavevectors that were calculated, and the interpolation finds none between them, though it can miss a weak instability to a uniform strain.", "At Γ the optical modes are at 324 (×2), 690, 693 (×2), 705, 730 (×2) and 871 cm⁻¹. That is without the field of a longitudinal wave, with which the highest is 1083 cm⁻¹. No mode elsewhere is higher.", "On the zone's boundary, where a wave doubles the cell, the lowest mode at each point is 230 cm⁻¹ at A, 317 cm⁻¹ at M and 399 cm⁻¹ at L. The softest has 66% of its kinetic energy on O and 34% on Be, and moves the atoms mostly perpendicular to c.", "Branches, with each element's share of their kinetic energy: 10 from 0 to 747 cm⁻¹ (56% O, 44% Be); 2 from 787 to 1083 cm⁻¹ (82% Be, 18% O). The gap between them is 40 cm⁻¹ wide, and the frequency of its upper edge is 1.05 times that of its lower edge.", "The mean frequency is 617 cm⁻¹. By element it is 680 for Be and 554 for O. At 298 K the root-mean-square displacement along one axis, averaged over all directions, is 0.065 Å for Be and 0.057 Å for O.", "The zero-point energy is 114.8 meV per atom, and the vibrational free energy, with it, is 108 meV per atom at 298 K, 66 at 600 K and −38 at 1000 K. At 298 K the entropy is 7.1 and the heat capacity at constant volume 12.8 J/(K·mol of atoms), which is 51% of 3R. These leave out anharmonicity and thermal expansion.", "Along (ζ, 0, 0), ζ = 0: 0 (×3), 324 (×2), 690, 693 (×2), 705, 730, 871, 1083; ζ = 1/8*: 121, 124, 211, 351, 393, 688, 691, 697, 711, 728, 851, 1069; ζ = 1/4*: 227, 240, 398, 412, 527, 673, 684, 687, 718, 729, 814, 1030; ζ = 3/8*: 294, 352, 461, 539, 622, 636, 683, 687, 710, 718, 814, 964; ζ = 1/2: 317, 413, 481, 584, 606, 636, 682, 705, 706, 706, 871, 890.", "Along (ζ, ζ, 0), ζ = 0: as above; ζ = 1/6: 277, 294, 417, 463, 548, 661, 683, 695, 716, 731, 805, 1005; ζ = 1/4*: 403, 425, 519, 580, 584, 617, 687, 706, 711, 735, 787, 906; ζ = 1/3: 502 (×2), 506, 571 (×2), 654, 692 (×2), 728, 747, 807 (×2); ζ = 1/2: 317, 413, 481, 584, 606, 636, 682, 705, 706, 706, 871, 890.", "Along (0, 0, ζ), ζ = 0: 0 (×3), 324 (×2), 693 (×2), 705, 730 (×2), 871, 1070; ζ = 1/8*: 64 (×2), 119, 318 (×2), 679, 695 (×2), 729 (×2), 890, 1066; ζ = 1/4*: 125 (×2), 235, 300 (×2), 618, 699 (×2), 725 (×2), 927, 1052; ζ = 3/8*: 181 (×2), 270 (×2), 346, 539, 706 (×2), 720 (×2), 966, 1031; ζ = 1/2: 230 (×4), 448 (×2), 713 (×4), 1001 (×2)."]}, "run_times": {"this_calculation": ["PBEsol single point, 154 runs: from 1 s (4 atoms, 486 k-points) to 24 s (24 atoms, 108 k-points) on 4 vCPUs (Intel Xeon), summing to 26 min.", "PBEsol relaxation (4 atoms, 486 k-points, 4 steps): 2 s on 4 vCPUs (Intel Xeon).", "PBEsol single point with band energies, 2 runs (4 atoms, 486 k-points): 1 s (bands at 3 k-points) and 2 s (bands at 174 k-points) on 4 vCPUs (Intel Xeon).", "PBEsol DFPT permittivity and Born charges with their ground state (4 atoms, 486 k-points): 7 s on 4 vCPUs (Intel Xeon).", "phonopy, phonon spectrum and thermal properties from given force constants (4 atoms): 4 s on 4 vCPUs (AMD EPYC).", "phonopy, phonon dispersion from given force constants (4 atoms): 2 s on 4 vCPUs (AMD EPYC).", "Together these used 1.7 vCPU-hours."]}}